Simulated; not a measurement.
{"film": "amorphous InGaZnO₄ (cooled at 270 K/ps)", "defect": "one H in an oxygen vacancy", "method": "Plane-wave PAW DFT in VASP 6.6.1, with the potentials In_d, Ga_d_GW, Zn, O and H, at 450 eV, in a periodic amorphous cell of about 72 metal atoms, made self-consistent at the one k-point (¼, ¼, ¼). Each run begins with a rough one in PBEsol, which in a charged cell gives a BRMIX warning, as it starts from neutral atoms. Every run is a single point at a structure that r²SCAN relaxed in our DFT code, in a cell that a learned potential had quenched. A defect's structure is a minimum from a search about one site. It needn't be the lowest there, nor its charge the stable one. The cell has one defect for about 100 O, and a uniform background cancels any charge. Its O are matched to the perfect film's by the least movement, which also names any vacant site, and a distance from the defect is from the nearest of that site and its H. r²SCAN and LAK are meta-GGAs, and HSE06 is a screened hybrid. A shift is a core electron's binding energy, as XPS sees it, less its element's mean in the perfect cell. An initial-state shift has no hole, and is that of the depth of r²SCAN's 1s level, for the metals too. A shift with the hole comes from the cost in total energy of taking an electron from one atom's O 1s, In 3d, Ga 2p or Zn 2p shell and out of the cell, while the valence electrons relax, without spin, and the atoms and the other core electrons are held. That cost less the 1s level's depth is set against its mean over eight O, or two atoms of that metal, drawn at random from the perfect cell, and the difference is added to the initial-state shift. A defect's cell is aligned with the perfect one on the levels of the half of the atoms that lie furthest from the defect. The atoms described are any hydroxyl's O, the nearest metal to any H on metal and, where electrons are trapped, the nearby metal or pair of metals whose spheres gain most s electrons in r²SCAN. Beside an H, those must also match the metals that hold the electrons in our DFT code. If that leaves no O or no metal, the most changed one is added, which is that within 4 Å whose 1s level the defect moves most, up or down. In, Ga and Zn count as bonded to O within 2.65, 2.35 and 2.5 Å, and to H within 2.45, 2.2 and 2.25, and H to O within 1.3.", "film's_making": "The film is modelled by 8 cubic, periodic and stoichiometric cells of 168 atoms, with no surface and no hydrogen of their own. A learned potential cooled each from a melt, at 270 K/ps from 1,900 to 700 K, at no pressure. r²SCAN relaxed the cells to zero pressure, though a cube keeps a shear stress of about 1 GPa, and aged them: it put a vacancy (neutral, and +2) or a proton at each O, or a hydride beside each metal atom, relaxed, undid that and relaxed again, and kept any form that was over 0.04 eV lower with no O–O or metal–metal bond. A wider search can still find lower ones. A sputtered or ALD film isn't made so, and its structure may differ.", "known_errors": "An initial-state shift can have the wrong sign beside a defect: in our first 450 or so defects, r²SCAN's hole added 0.4 to 1.0 eV at a hydroxyl, and took 0.3 to 1.0 eV from a metal with trapped electrons, 0.2 ± 0.1 from a hydride's metal and 0.1 ± 0.2 from an O beside a vacancy. Beside a charged defect that was alone, with no free carriers, the shifts would be roughly 0.2 eV higher for each positive charge and lower for each negative one, which can be 100% of them, and that isn't added. The few drawn atoms leave the zero of the shifts with a hole unsure by about 0.04 eV, or 8% of a shift of 0.5 eV. In five defects' cells, a cutoff of 600 eV or four k-points moved r²SCAN's shifts by at most 0.01 eV, or 2% of their mean size. Between gases, such shifts were within about 5% of those of PySCF with all electrons, though each metal had only two or three gases. No larger cell was tried, and no second code has repeated a film.", "lab_check": "Against hydroxyls' measured O 1s shifts in eight crystalline hydroxides and oxyhydroxides, r²SCAN's were 14% (0.16 eV) off on average, mostly too small, which passes our bar of 25%. LAK's and HSE06's were 12% off. In amorphous InGaZnO₄, ZnGa₂O₄ and ZnAl₂O₄, seven separations of O 1s from a metal's line, less the same in that metal's own oxide, were 92% (0.23 eV) off in r²SCAN, which misses that bar, though the sources themselves scatter by 0.1 to 0.3 eV. The shifts of metal–metal bonds in GaSe and InSe had the right sign and were 33% too small, but are too few for a test. No shift at a vacancy or a hydride was checked.", "series": "XPS shifts: single H atoms in oxygen vacancies in amorphous InGaZnO₄ (cooled at 270 K/ps)", "cell": {"name": "cell 2, site 133", "atoms_with_no_defect": "In24 Ga24 Zn24 O96", "side_Å": 13.05, "film's_density_g/cm³": 5.75}, "charge": "−1", "hydrogen_is": "H on metal", "metals_about_the_vacant_site_in_the_perfect_film": "InGaZn2", "atoms_within_4_Å_of_the_defect_or_described_below,_by_their_numbers_in_this_cell,_xyz_in_Å": "the vacant site: -0.03 -0.27 1.16; H 167: 0.00 0.00 0.00; Ga 46: -1.16 -1.14 -0.01; Zn 56: 0.71 -1.60 1.87; Zn 51: -0.70 0.27 2.76; In 1: 0.70 1.78 -0.18; O 114: -0.02 2.09 1.85; O 118: -0.48 -1.84 -1.67; O 140: -0.80 1.67 -1.73; O 142: 2.01 -1.64 0.48; In 15: 1.68 -1.25 -1.52; O 98: 2.40 0.77 -0.94; O 85: -2.73 -0.27 -0.12; O 127: -0.85 -2.87 0.63; Zn 57: 3.28 -0.23 0.84; O 81: 0.64 0.44 4.39; O 77: -2.59 0.54 3.33; Ga 42: -2.64 1.81 -1.45; O 165: 1.75 -2.45 3.35; Zn 61: 0.46 -1.52 4.51; In 23: 1.73 2.09 3.37; O 148: 1.40 -0.36 -3.40; O 156: -2.87 2.37 0.31; O 73: 3.28 1.34 2.03; In 10: -0.16 0.96 -3.71; In 22: -3.81 0.64 1.51; Ga 38: -0.37 -3.80 -1.04; O 138: 2.19 3.32 0.10", "about_this_form": ["A wider search in r²SCAN has since found a lower form at this site and charge.", "In r²SCAN this form's highest filled level lies over the conduction edge or within 0.3 eV of it, so in a larger cell the band may take its electrons.", "Its H is bonded as at charge +1, and metals nearby trap the two further electrons. Except in Ga-rich films with no In, such forms nearly always lie over their site's form at +1 in HSE06, even with the Fermi level at the conduction edge."], "atoms": [{"line": "O 1s of atom 165", "is": "the most changed O within 4 Å", "neighbours_(and_how_many_O_each_metal_has)": "Zn at 1.88 Å (4 O), Zn at 1.96 Å (4 O), Zn at 2.00 Å (3 O), Zn at 2.02 Å (4 O)", "from_the_defect_Å": 3.57, "in_the_perfect_film": "Zn at 1.91 Å (4 O), Zn at 1.92 Å (4 O), Zn at 1.97 Å (4 O), Zn at 2.08 Å (4 O)", "moved_from_there_Å": 0.17, "initial-state_shift_in_r²SCAN_eV": -0.13, "of_which_the_change_from_the_perfect_film_eV": -0.58, "shift_with_the_hole_eV": {"r²SCAN": -0.4, "LAK": -0.48, "HSE06": -0.47}}, {"line": "Ga 2p of atom 46", "is": "the nearest metal to an H on metal", "neighbours": "O at 1.81, 1.87 and 1.92 Å; H at 1.62 Å; nearest metal Zn at 2.68 Å", "from_the_defect_Å": 1.62, "in_the_perfect_film": "O at 1.79, 1.87, 1.89 and 1.89 Å; nearest metal Zn at 2.79 Å", "moved_from_there_Å": 0.08, "initial-state_shift_in_r²SCAN_eV": 0.31, "of_which_the_change_from_the_perfect_film_eV": -0.02, "shift_with_the_hole_eV": {"r²SCAN": -0.23, "LAK": -0.24, "HSE06": -0.25}}, {"line": "Zn 2p of atom 56", "is": "a metal with a share of the trapped electrons", "neighbours": "O at 1.91, 2.00 and 2.36 Å; nearest metal Zn at 2.50 Å", "from_the_defect_Å": 1.67, "in_the_perfect_film": "O at 1.89, 1.92, 2.03 and 2.14 Å; nearest metal Zn at 2.71 Å", "moved_from_there_Å": 0.61, "s_electrons_gained_in_r²SCAN": 0.1, "initial-state_shift_in_r²SCAN_eV": 0.59, "of_which_the_change_from_the_perfect_film_eV": 0.38, "shift_with_the_hole_eV": {"r²SCAN": -0.31, "LAK": -0.34, "HSE06": -0.41}}, {"line": "Zn 2p of atom 51", "is": "a metal with a share of the trapped electrons", "neighbours": "O at 1.99, 2.12 and 2.15 Å; nearest metal Zn at 2.50 Å", "from_the_defect_Å": 1.81, "in_the_perfect_film": "O at 1.90, 1.98, 2.02 and 2.05 Å; nearest metal In at 2.98 Å", "moved_from_there_Å": 0.46, "s_electrons_gained_in_r²SCAN": 0.09, "initial-state_shift_in_r²SCAN_eV": 0.65, "of_which_the_change_from_the_perfect_film_eV": 0.31, "shift_with_the_hole_eV": {"r²SCAN": -0.12, "LAK": -0.1, "HSE06": -0.2}}], "other_atoms_within_4_Å": {"columns": "the atom (and its neighbours), its distance from the defect in Å, its initial-state shift in r²SCAN, and the change in that from the perfect film, in eV", "rows": ["In 1 (4 O and 1 H, was 6 O) 1.92 0.50 0.28", "O 114 (In3Zn) 2.46 0.40 0.18", "O 118 (In2Ga2) 2.53 0.20 -0.36", "O 140 (In3Ga, was In2Ga) 2.53 0.10 0.13", "O 142 (InZn2) 2.55 -0.71 -0.26", "In 15 (5 O, was 6 O) 2.59 -0.03 0.03", "O 98 (In2Zn2) 2.69 -0.40 0.05", "O 85 (InGaZn) 2.75 0.08 -0.15", "O 127 (InGa2Zn) 2.77 -0.01 -0.34", "Zn 57 (5 O) 3.33 -0.46 -0.11", "O 81 (InGaZn2) 3.37 0.08 -0.26", "O 77 (InGaZn2) 3.45 0.17 -0.19", "Ga 42 (4 O) 3.52 0.00 0.08", "Zn 61 (4 O) 3.61 -0.12 0.10", "In 23 (6 O) 3.68 0.06 0.20", "O 148 (In3) 3.69 -0.14 0.06", "O 156 (In2GaZn) 3.74 0.11 0.06", "O 73 (InGaZn2, was In2Zn2) 3.78 -0.09 0.18", "In 10 (6 O) 3.83 0.02 0.01", "In 22 (6 O) 3.90 0.16 0.03", "Ga 38 (5 O) 3.96 -0.29 -0.18", "O 138 (InGaZn2) 3.97 0.04 0.15"]}, "initial-state_shifts_in_r²SCAN_of_the_cell's_95_O": {"mean_change_from_the_perfect_film_of_the_14_within_4_Å_eV": -0.09, "greatest_eV": {"here": 0.92, "at_the_same_sites_in_the_perfect_film": 0.89}, "number_over_+0.8_eV": {"here": 3, "at_the_same_sites_in_the_perfect_film": 3}}, "rough_addition_to_the_shifts_beside_the_defect_if_it_were_alone,_with_no_background_or_free_carriers,_as_a_point_charge_in_the_film's_calculated_static_permittivity_eV": -0.21, "mean_seconds_for_one_hole_on_16_vCPUs,_with_the_last_two_starting_from_r²SCAN's_orbitals": {"the start in PBEsol": 280, "r²SCAN": 490, "LAK": 532, "HSE06": 2956}, "run_times": ["r²SCAN ground state, with core levels and field gradients, in VASP, 2 runs (168 atoms): 799 to 1,244 s each on 16 vCPUs (AMD EPYC).", "single points with a core hole in r²SCAN, then LAK, then HSE06, in VASP, 4 runs (168 atoms): 3,479 to 5,169 s each on 16 vCPUs (AMD EPYC).", "LAK ground state, with core levels and field gradients, in VASP (168 atoms): 864 s on 16 vCPUs (AMD EPYC).", "HSE06 ground state, with core levels and field gradients, in VASP (168 atoms): 3,229 s on 16 vCPUs (AMD EPYC)."]}